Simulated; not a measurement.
{"formula": "Pm6TcO12", "space_group": "R-3", "property": "magnetic ground state among collinear orders", "method": {"name": "r²SCAN", "program": "our DFT code", "known_error": "On insulators without a U in our tests, it told rightly whether a magnet has a net moment or is an antiferromagnet in 124 of 135, missed measured ordered moments by 0.4 μB on average, and gave an order to 9 of 22 that really have none. Its competing phases and elements may have used any of our builds. Put on one zero, their energies agreed within 0.13 meV per atom in nine of ten, but about one magnetic run in fifty ended in another state."}, "notes": ["The moments are spins alone, and a site's is that within a sphere whose radius is about 0.4 of its atom's shortest bond. That holds only a third to three quarters of a 4d or 5d ion's spin.", "Pm is calculated as trivalent, with its 4f electrons held in the core, so their moment and levels are left out. Its PAW file is pslibrary's, regenerated with an added f projector that was set by agreement with VASP."], "caution": "Some of these results are doubtful; see the notes after them.", "structure": {"cell": {"a": 10.046, "c": 9.638}, "sites": [["Pm", "18f", 0.0464, 0.2572, 0.6453], ["Tc", "3a", 0, 0, 0], ["O", "18f", 0.0368, 0.2259, 0.4031], ["O", "18f", 0.0407, 0.1801, 0.8925]], "relaxed_in": "r²SCAN", "starting_structure": "a calculated one from the Open Quantum Materials Database"}, "values": {"magnetic_order_without_4f_moments": "ferromagnetic", "kind_of_order_is_decided_in_this_method": false, "net_moment_without_4f_moments_μB_per_formula_unit": 1.0, "magnetisation_without_4f_moments_T": 0.042, "site_moments_without_4f_moments_μB": {"Tc": 0.57}, "list_of_orders": [{"order": "parallel spins", "energy_meV_per_magnetic_atom": 0}, {"order": "spins opposed in 1/3 of the Tc–Tc pairs at 6.63 Å", "energy_meV_per_magnetic_atom": 0.0}, {"order": "spins opposed in all of the Tc–Tc pairs at 6.63 Å", "energy_meV_per_magnetic_atom": 0.3}, {"order": "spins opposed in 2/3 of the Tc–Tc pairs at 6.63 Å", "energy_meV_per_magnetic_atom": 0.4}]}, "ground_state": {"method": "r²SCAN", "program": "our DFT code", "energy_above_hull_meV_per_atom": 6}, "notes_on_the_results": {"notes": ["By their coarse meshes of k-points, the list's energies can be several meV off.", "The magnetic order is undecided, since the lowest states are too close to rank with confidence. One of them has opposed spins and no net moment, and the values are for another.", "This is the lowest state found from five collinear starts. The list's distances and energies, per Tc, are from rougher runs with fewer k-points, on the structure relaxed from parallel spins. With the full k-points, and relaxed only where that promised a gain, the best other state lies within 0.1 meV per Tc of it. The list leaves out the state without moments, which lies at +347.", "Without a U, the gap in r²SCAN of a compound with moments on an open d shell can be several times too narrow."]}}